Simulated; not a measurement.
{"fragment": "SiF3CH3", "formula": "SiCH3F3", "face": "Ti₅Si₃(0001)", "about": "Part of a network of reactions for the thermal atomic layer deposition of Ti5Si3 on itself. The slab was cut from the crystal at rev-vdW-DF2's lattice (a = 7.444, c = 5.105 Å), and is 7.7 Å thick, with its lowest 53% of atoms held and Si and Ti outermost. In rev-vdW-DF2 it had the lowest surface energy of 13 endings of 3 low-index faces that aren't polar, each in its smallest cell, at chemical potentials midway between those of the film's equilibria with its two neighbouring solids. It's a magnet in rev-vdW-DF2, with up to 0.3 μB on an atom, and the learned potentials that proposed its structures take no spin. In rev-vdW-DF2's tests of this slab with Cl, CO and an adatom, a finer k-mesh than the energies' moved an energy of adsorption by up to 0.005 eV (0.2%), and more held layers by 0.08 eV (3.8%), where the percentages are of those energies' mean size. The moments lie in the slab's held underside, and the calculated crystal has none. They vary by a few μB a cell with the method and the k-mesh, at little cost in energy. r²SCAN+rVV10 would make the clean slab a stronger magnet, and 10 meV an atom lower than without spin, but that state isn't used.", "method": "Plane-wave PAW DFT. rev-vdW-DF2 made the structures and vibrations, from starts that learned potentials proposed, and r²SCAN+rVV10, optB88-vdW and RPBE are single points on those structures. optB88-vdW is close kin to rev-vdW-DF2, so their agreement shows little, and RPBE has no dispersion, so it binds large fragments too weakly. A star marks what is adsorbed. Each fragment is alone in its cell on a clean face, where a film that grows is crowded and rough. Energies are electronic, with no zero-point energy unless they say so. The slab is Ti54Si36, with its lowest 48 atoms held, in a cell of 1.44 nm² by 25 Å, with a dipole correction. Its k-mesh is 2×2 shifted for structures and 3×3 shifted for energies, which are extrapolated from a Gaussian smearing of 0.2 eV. Each energy had a search for lower electronic states. rev-vdW-DF2's also tested for a magnet, and the other methods have spin only where it found one. Free molecules and solids were relaxed in rev-vdW-DF2 too, in cells and meshes of their own, and each method has one cutoff for them and the slab. Atoms count as bonded within 1.22 times the sum of their covalent radii plus 0.1 Å, and hollows of different stacking aren't told apart. Wavenumbers are with the slab held still, so by the reduced mass the stretch of a bond to one of its atoms is too low, by up to about half where that atom is much the lighter.", "search": "The learned potential PET-MAD relaxed 112 starts, which were made by bringing the free molecule down onto the face, and as that could put its centre on the slab, 72 more that were docked. It then tried 96 changes to the lowest. Another learned potential relaxed 144 more starts. DFT relaxed 3 of the proposed structures.", "known_errors": ["Against 9 binding energies of H, O and small molecules on Ru, Rh and Ir, derived from measurements, the mean absolute error was 0.33 eV (29% of the mean size) in rev-vdW-DF2, 0.49 (43%) in r²SCAN+rVV10, 0.33 (29%) in optB88-vdW and 0.29 (25%) in RPBE. In rev-vdW-DF2, all of them were too strong. RPBE's error is mostly that of NH₃ and two alkanes, which it binds too weakly or not at all. In rev-vdW-DF2, 7 differences between them of over 0.2 eV (0.61 on average) were 25% off, and 100% had the right sign. So rev-vdW-DF2 missed our pass mark (0.2 eV and 25%, with differences under 50% off and 85% right in sign). Trends between faces are barely tested. No measured case had a halogen, a precursor or a large ligand, or was on Mo or a compound.", "A random 75 early fragments were searched again, about three times as hard and from another seed. In rev-vdW-DF2 that found a state over 0.1 eV lower (3% of a mean formation energy) in 6 of them, by at most 0.8 eV. The larger ones among them had had about 50 to 65 starts on PET-MAD, where later ones have 112."], "adsorption_energy_eV": {"reaction": "SiF3CH3(g) → SiF3CH3*", "rev-vdW-DF2": -1.39, "r²SCAN+rVV10": -1.52, "optB88-vdW": -1.4, "RPBE": -0.38, "range": "1.14 eV, 97% of their mean size (0.13 eV without RPBE)", "signs": "agree"}, "formation_energy_eV": {"reaction": "CH4(g) + SiH4(g) + 3 HF(g) → SiF3CH3* + 4 H2(g)", "rev-vdW-DF2": -5.25, "r²SCAN+rVV10": -5.64, "optB88-vdW": -5.43, "RPBE": -3.76, "range": "1.88 eV, 37% of their mean size (0.39 eV without RPBE)", "signs": "agree"}, "desorption": {"about": "Whole, by detailed balance with an ideal gas, assuming that every collision sticks with no barrier, on 15 sites a nm². It may react sooner. The adsorbate's atoms vibrate harmonically on a rigid slab, with imaginary modes and those under 50 cm⁻¹ raised to that, which understates the entropy of what is loosely bound.", "°C": [200, 300, 400], "rev-vdW-DF2_zero_point_change_on_adsorbing_eV": -0.02, "free_energy_of_adsorption_at_10_Pa_eV": {"rev-vdW-DF2": [-0.11, 0.15, 0.4], "r²SCAN+rVV10": [-0.24, 0.02, 0.27], "optB88-vdW": [-0.13, 0.13, 0.39]}, "log10_rate_constant_per_s": {"rev-vdW-DF2": [2.7, 5.2, 6.9], "r²SCAN+rVV10": [1.3, 4.0, 5.9], "optB88-vdW": [2.5, 5.0, 6.7], "range": [1.4, 1.2, 1.0]}, "unbound_at_this_structure_or_too_weakly_bound_for_a_rate_in": ["RPBE"]}, "in_rev-vdW-DF2": {"bonded": "Si to 3 Ti; F to 1 Ti (×3)", "bonds_to_the_slab_Å": {"Si5–Ti(s)": [2.66, 2.67, 2.98], "F6–Ti(s)": [2.04], "F7–Ti(s)": [2.22], "F8–Ti(s)": [2.04]}, "own_bonds_Å": {"C1–H2": 1.1, "C1–H3": 1.1, "C1–H4": 1.1, "C1–Si5": 1.87, "Si5–F6": 1.83, "Si5–F7": 1.72, "Si5–F8": 1.83}, "bader_charge_e": -1.18, "bader_charges_e": {"C1": -0.69, "H2": 0.03, "H3": 0.02, "H4": 0.03, "Si5": 1.95, "F6": -0.83, "F7": -0.86, "F8": -0.83}, "work_function_eV": {"clean": 4.54, "with_it": 4.55}, "d_band_centre_of_the_bonded_atoms_when_clean_eV": 0.95, "moment_of_the_cell_μB": {"clean": 2.07, "with_it": 2.24}, "largest_move_of_a_slab_atom_Å": 0.21, "wavenumbers_cm-1": "72 95 117 129 137 191 193 206 229 280 357 374 452 486 578 715 781 830 1247 1409 1411 2960 3031 3056", "poses_and_their_eV_above_it_on_the_structures_mesh": [["Si to 3 Ti; F to 1 Ti (×3)", 0.0], ["Si to 3 Ti; F to 1 Ti (×2)", 0.14]], "structure_Å": "C1 0.00 0.00 3.75; H2 -0.74 -0.60 4.29; H3 0.95 -0.56 3.73; H4 0.17 0.94 4.28; Si5 -0.56 0.33 2.00; F6 0.56 1.77 1.91; F7 -2.05 1.18 2.14; F8 -1.25 -1.37 1.91; Ti(s) -0.86 -1.30 -0.09; Ti(s) -2.46 1.42 -0.03; Ti(s) 0.70 1.40 -0.09"}, "doubts": ["Some of these results are doubtful; see the notes after them."], "notes_on_the_results": {"doubts": ["It has no spin in r²SCAN+rVV10, which would make the slab a stronger magnet. Its energy includes rev-vdW-DF2's change with spin less the clean slab's, of -0.01 eV.", "It had the program's warning on its electronic state: unconfirmed state."]}, "run_times": ["a search for a fragment's poses with the learned potential PET-MAD (98 atoms): 1,218 s on 16 vCPUs (AMD EPYC).", "relaxations with a learned potential, and not DFT (98 atoms): 19 s on one shared H100.", "rev-vdW-DF2 relaxation of a slab, 4 runs (90 to 98 atoms): 360 to 1,154 s each on 16 vCPUs (AMD EPYC, Intel Xeon).", "rev-vdW-DF2 single point on a slab, with a search for lower electronic states, 5 runs (90 to 98 atoms): 38 to 9,352 s each on 16 vCPUs (AMD EPYC, Intel Xeon).", "r²SCAN+rVV10 single point on a slab, with a search for lower electronic states, 2 runs (90 to 98 atoms): 204 to 334 s each on 16 vCPUs (AMD EPYC, Intel Xeon).", "optB88-vdW single point on a slab, with a search for lower electronic states, 2 runs (90 to 98 atoms): 889 to 2,169 s each on 16 vCPUs (AMD EPYC, Intel Xeon).", "RPBE single point on a slab, with a search for lower electronic states, 2 runs (90 to 98 atoms): 1,175 to 1,819 s each on 16 vCPUs (AMD EPYC, Intel Xeon).", "rev-vdW-DF2 force constants of an adsorbate by finite differences in the DFT code, 2 runs (98 atoms): 1,106 to 2,204 s each on 16 vCPUs (Intel Xeon)."]}